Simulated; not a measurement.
{"reaction": "Ga(iPr)3 → Ga(iPr)2 + iPr", "what": "Loss of iPr from triisopropylgallium as a radical, in the gas", "ligands": {"iPr": "isopropyl"}, "about": "Each species is calculated as one uncharged molecule in vacuum, in its lowest form found, whatever its form in a real solid, liquid or vapour. Molecules are chosen to fill series, and some have never been made.", "series": ["Loss of iPr from M(iPr)3 as a radical, in the gas", "Loss of X from GaX3 as a radical, in the gas", "Loss of iPr from Ga(iPr)Z2 as a radical, in the gas"], "method": {"program": "The DFT code, in Gaussian basis sets, with all electrons and scalar relativity (X2C).", "structures": "Shapes, conformers and spins were searched with the learned potential OrbMol-v2. The lowest few of each spin were then relaxed in PBE0-D3(BJ), which also gave the harmonic vibrations. That used x2c-TZVPPall on C and H, and the energies' basis on other atoms.", "energies": "Single points on those structures, each with a search for lower electronic states, in x2c-TZVPPall (quadruple zeta from K on) with added diffuse functions, and with no counterpoise correction. Open shells are unrestricted, and so is a singlet where that lowers it. Each species has the spin that is lowest in ωB97M-V, which is the main method. ωB97M(2) is a double hybrid.", "CCSD(T)": "On restricted Hartree–Fock orbitals, in x2c-TZVPPall, plus MP2's change on going to x2c-QZVPPall with added diffuse functions. Hf to Hg instead have cc-pwCVTZ-PP and cc-pwCVQZ-PP, with core potentials. The valence is correlated, with any shells just under it, and the rest is frozen. It isn't extrapolated to a complete basis.", "thermal_terms": "An ideal gas at 1 bar, of rigid rotors with PBE0-D3(BJ)'s unscaled harmonic vibrations. The entropy of modes under about 100 cm⁻¹ is damped by Grimme's formula. Only one conformer counts, so entropies and free energies of floppy molecules are rough. All the methods share these terms, and the spin–orbit shift.", "charges_and_bond_orders": "Intrinsic charges and spin populations come from the DFT code's own form of intrinsic atomic orbitals, and bond orders are Wiberg–Mayer indices in similar orbitals.", "spin_orbit_coupling": "Only degenerate radicals' first-order lowering is counted, from their PBE0 orbitals, or for a free atom from the DFT code's built-in PBE atom."}, "check_against_measurements": "This reaction counts as unchecked, as the check had too few cases like it. On 36 measured main-group bond enthalpies (nearly all to H, halogens or alkyls, and none of them to Ga or In), ωB97M-V is off by a mean of 10 kJ/mol (3.1%), and passes the marks that were set beforehand.", "check_of_the_search": "Of 139 random reactions that were searched again, with 2.5 times the effort and other random starts, 0 of 263 species and 2 of 32 saddles came out over 4 kJ/mol lower. The largest fall in a barrier was 41 kJ/mol (13%). The reaction enthalpies moved by a mean of 0.1 kJ/mol (0.04%). That leaves out 1 whose repeat hadn't ended.", "products_less_reactants": {"enthalpy_at_298_K_kJ_per_mol": {"ωB97M-V": 270.8, "PBE0-D3(BJ)": 255.2, "r²SCAN-D4": 239.4, "ωB97M(2)": 278.1, "CCSD(T)": 279.1}, "agreement": "The 5 values agree on its sign. They span 40 kJ/mol, or 15% of ωB97M-V's.", "its_parts_kJ_per_mol": {"ωB97M-V electronic energy": 283.5, "spin–orbit shift": 0.0, "PBE0-D3(BJ) zero-point energy": -15.5, "heating to 298 K": 2.8}, "PBE0-D3(BJ)_entropy_at_298_K_J_per_mol_K": 204, "ωB97M-V_Gibbs_energy_at_1_bar_kJ_per_mol": {"298 K": 210, "500 K": 167, "700 K": 124}, "D3(BJ)_dispersion's_part_of_PBE0's_value_kJ_per_mol": 16.7}, "the_broken_bond_in_PBE0-D3(BJ)": {"ligand": "iPr", "distances_Å": {"Ga–C": 1.987}, "bond_order": 0.83, "relaxed_force_constant_N_per_m": 206, "ligand's_intrinsic_charge_e": -0.28, "ligand's_Bader_charge_e": -0.42, "electronic_energy_to_part_the_unrelaxed_fragments_kJ_per_mol": 309, "their_relaxation_afterwards_kJ_per_mol": {"the rest": -3, "the ligand": -38}}, "ceilings_on_the_rate": {"method": "A rough ceiling, as no path was searched: the equilibrium constant, times the rate at which the two products would rejoin if every collision of hard spheres 5 Å across did so, and at most kT/h. A barrier to rejoining, a change of spin or the need to line up makes the real rate lower, perhaps by powers of ten. It's the forward rate alone, in the high-pressure limit, so a small molecule at a reactor's pressure can be far slower, and a surface far faster. The rates aren't checked against measurements, and an error of 10 kJ/mol changes one 8-fold at 300 °C. The methods share their entropies, whose error can be tenfold too, and isn't in the spread.", "200 °C": {"log10_of_the_rate_per_s": {"ωB97M-V": -9.2, "PBE0-D3(BJ)": -7.5, "r²SCAN-D4": -5.8, "ωB97M(2)": -10.0, "CCSD(T)": -10.2}, "spread_across_methods_in_powers_of_ten": 4.4, "in_ωB97M-V": {"set_by": "the products' parting", "ΔH_kJ_per_mol": 270, "log10_of_the_prefactor_of_exp(−ΔH/RT)_per_s": 20.6}}, "300 °C": {"log10_of_the_rate_per_s": {"ωB97M-V": -4.0, "PBE0-D3(BJ)": -2.6, "r²SCAN-D4": -1.1, "ωB97M(2)": -4.7, "CCSD(T)": -4.8}, "spread_across_methods_in_powers_of_ten": 3.6, "in_ωB97M-V": {"set_by": "the products' parting", "ΔH_kJ_per_mol": 269, "log10_of_the_prefactor_of_exp(−ΔH/RT)_per_s": 20.5}}, "400 °C": {"log10_of_the_rate_per_s": {"ωB97M-V": -0.3, "PBE0-D3(BJ)": 0.9, "r²SCAN-D4": 2.1, "ωB97M(2)": -0.9, "CCSD(T)": -1.0}, "spread_across_methods_in_powers_of_ten": 3.1, "in_ωB97M-V": {"set_by": "the products' parting", "ΔH_kJ_per_mol": 268, "log10_of_the_prefactor_of_exp(−ΔH/RT)_per_s": 20.5}}}, "species": [{"species": "Ga(iPr)3", "name": "triisopropylgallium", "formula": "C9H21Ga", "spin": "singlet", "starts_relaxed": {"by the learned potential": 40, "by DFT, until clearly higher": 2}, "in_PBE0-D3(BJ)": {"bonds_to_the_centre": [{"ligand": "iPr", "count": 3, "distances_Å": {"Ga–C": 1.987}, "bond_order": 0.83, "relaxed_force_constant_N_per_m": 206, "ligand's_intrinsic_charge_e": -0.28}], "angles_degrees": {"C–Ga–C": [120]}, "centre's_charge_e": {"intrinsic": 0.83, "Bader": 1.26}, "dipole_moment_D": 0.34, "highest_filled_level_eV": -6.44, "orbital_gap_eV": 5.68, "zero_point_energy_kJ_per_mol": 730.8, "entropy_at_298_K_J_per_mol_K": 516, "strongest_harmonic_infrared_bands_[cm⁻¹,km/mol]": [[541, 77], [1494, 43], [3010, 346], [3073, 228], [3100, 179]], "atoms_Å": "Ga 0.000 0.000 0.000; C -1.049 0.108 2.748; C -1.112 -0.727 1.478; C -0.686 -2.171 1.747; H -1.403 1.130 2.590; H -0.027 0.178 3.131; H -1.661 -0.329 3.547; H -2.147 -0.747 1.118; H 0.353 -2.229 2.086; H -1.299 -2.625 2.535; H -0.776 -2.804 0.861; C 0.890 -1.678 -2.147; C -0.237 -0.690 -1.848; C -1.600 -1.323 -2.090; H 1.880 -1.228 -2.035; H 0.850 -2.549 -1.486; H 0.820 -2.060 -3.173; H -0.120 0.165 -2.524; H -1.775 -2.167 -1.417; H -2.418 -0.616 -1.939; H -1.686 -1.708 -3.114; C 2.016 1.983 -0.820; C 1.499 1.240 0.404; C 2.619 0.448 1.079; H 1.246 2.603 -1.284; H 2.855 2.642 -0.565; H 2.377 1.291 -1.586; H 1.123 1.972 1.129; H 3.025 -0.323 0.417; H 2.285 -0.049 1.994; H 3.457 1.101 1.352"}}, {"species": "Ga(iPr)2", "name": "diisopropylgallium", "formula": "C6H14Ga", "spin": "doublet", "⟨S²⟩_in_ωB97M-V": 0.754, "starts_relaxed": {"by the learned potential": 32, "by DFT, until clearly higher": 3}, "in_PBE0-D3(BJ)": {"bonds_to_the_centre": [{"ligand": "iPr", "count": 2, "distances_Å": {"Ga–C": 2.023}, "bond_order": 0.85, "relaxed_force_constant_N_per_m": 165, "ligand's_intrinsic_charge_e": -0.25}], "angles_degrees": {"C–Ga–C": [116]}, "centre's_charge_e": {"intrinsic": 0.49, "Bader": 0.76}, "centre's_intrinsic_spin_population": 0.72, "dipole_moment_D": 0.79, "highest_filled_level_eV": -4.77, "orbital_gap_eV": 2.8, "zero_point_energy_kJ_per_mol": 484.3, "entropy_at_298_K_J_per_mol_K": 434, "strongest_harmonic_infrared_bands_[cm⁻¹,km/mol]": [[3008, 142], [3014, 146], [3070, 53], [3101, 56], [3111, 53]], "atoms_Å": "Ga 0.000 0.000 0.000; C 1.313 2.364 -1.042; C 1.460 0.849 -1.114; C 1.539 0.350 -2.546; H 1.311 2.737 -0.015; H 0.387 2.702 -1.516; H 2.135 2.864 -1.569; H 2.375 0.558 -0.580; H 0.626 0.586 -3.100; H 2.372 0.818 -3.084; H 1.677 -0.731 -2.596; C -1.255 -0.027 2.719; C -0.206 0.692 1.891; C 1.160 0.689 2.567; H -2.240 0.004 2.250; H -0.998 -1.081 2.860; H -1.347 0.418 3.717; H -0.520 1.733 1.736; H 1.543 -0.328 2.697; H 1.908 1.252 2.004; H 1.103 1.133 3.568"}}, {"species": "iPr", "name": "isopropyl radical", "formula": "C3H7", "smiles": "C[CH]C", "spin": "doublet", "⟨S²⟩_in_ωB97M-V": 0.754}], "run_times": ["search over shapes, conformers and spins, with the learned potential OrbMol-v2, 3 runs (10 to 31 atoms): 12 to 309 s each on 4 vCPUs (AMD EPYC, Intel Xeon).", "PBE0-D3(BJ) relaxations and vibrations, in the DFT code (31 atoms): 220 s on 16 vCPUs (AMD EPYC).", "single points in four functionals, with PBE0's charges and bond orders, in the DFT code (31 atoms): 136 s on 16 vCPUs (AMD EPYC).", "PBE0-D3(BJ) relaxations and vibrations, in the DFT code (21 atoms): 352 s on 8 vCPUs (AMD EPYC).", "single points in four functionals, with PBE0's charges and bond orders, in the DFT code (21 atoms): 135 s on 8 vCPUs (AMD EPYC).", "PBE0-D3(BJ) relaxations and vibrations, in the DFT code (10 atoms): 15 s on 4 vCPUs (AMD EPYC).", "single points in four functionals, with PBE0's charges and bond orders, in the DFT code (10 atoms): 28 s on 4 vCPUs (AMD EPYC).", "CCSD(T) in a triple-zeta basis, and MP2 in a quadruple-zeta one, in the DFT code (31 atoms): 43 s on one H200.", "CCSD(T) in a triple-zeta basis, and MP2 in a quadruple-zeta one, in the DFT code, in which at least one calculation stopped for want of memory (21 atoms): 249 s on 16 vCPUs (AMD EPYC).", "CCSD(T) in a triple-zeta basis, and MP2 in a quadruple-zeta one, in the DFT code (21 atoms): 1,290 s on 32 vCPUs (AMD EPYC).", "CCSD(T) in a triple-zeta basis, and MP2 in a quadruple-zeta one, in the DFT code (10 atoms): 24 s on 8 vCPUs (AMD EPYC).", "PBE0-D3(BJ) single points of the two unrelaxed fragments, in the DFT code (21 atoms): 12 s on 8 vCPUs (AMD EPYC)."]}